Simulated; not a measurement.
{"formula": "Nb2Ru3Ir3", "space_group": "Pmmm", "property": "optical response and colour of a metal", "method": {"name": "r²SCAN", "program": "dft", "known_error": "In our tests on 21 metals, its reflectance near 633 nm missed the measured one by 4 percentage points in the median, but by 19 to 28 in copper, TiN and AuAl₂, and in an earlier test by 38 in VN."}, "notes": ["The spectrum is that of independent particles, without local fields or spin–orbit coupling. The free electrons' damping isn't calculated, but taken as 0.1 eV. The transitions between bands are smeared by 0.1 eV, and their lifetimes, which would smooth peaks and dips, are left out.", "A reflectance is a flat surface's at normal incidence, and the colour is that of its mirror reflection in daylight. They and ε are means over polarisations. The film is free-standing and has that mean ε, and the sunlight is AM1.5G. The sphere is far smaller than the wavelength, and a value for a range is a mean over photon energy.", "The lowest plasmon is taken as the first energy at which ε₁ rises through zero with an ε₂ under 2, or under 5 if that zero is sharp. The strongest peak of energy loss can lie far higher. Over 8 eV ε₁ often grazes zero, so the plasmon can be many eV wide, and another zero could have counted. Its energy hasn't been tested against measurement."], "values": {"unscreened_plasma_energy_of_free_electrons_eV": 6.25, "least_unscreened_plasma_energy_over_polarisations_eV": 5.67, "polarisation_of_plasmon_and_onset": "along b", "lowest_plasmon_eV": 13.24, "interband_onset_eV": null, "reflectance_percent": {"450 nm": 68, "550 nm": 60, "633 nm": 59, "650 nm": 59}, "permittivity_at_633_nm": {"ε1": 11, "ε2": 35}, "interband_ε2": {"0.5 eV": 62, "0.75 eV": 46, "1 eV": 39, "1.25 eV": 35, "1.5 eV": 26, "2 eV": 35, "3 eV": 34, "5 eV": 12}, "colour_CIELAB": {"L*": 82, "a*": 0, "b*": -6, "C*": 6}, "sunlight_absorbed_by_an_opaque_piece_percent": 34, "daylight_through_a_10_nm_film_percent": 10, "width_of_hyperbolic_range_eV": 0.0, "absorption_of_a_small_sphere_in_water_um2_per_um3": {"400 to 700 nm": 6.2, "700 to 1350 nm": 4.1}, "mean_interband_ε2_from_800_to_2500_nm": 40}, "structure": {"cell": {"a": 3.886, "b": 3.886, "c": 7.761}, "sites": [["Nb", "2q", 0, 0, 0.2479], ["Ru", "1b", 0.5, 0, 0], ["Ru", "1d", 0.5, 0, 0.5], ["Ru", "1e", 0, 0.5, 0], ["Ir", "1g", 0, 0.5, 0.5], ["Ir", "2t", 0.5, 0.5, 0.2502]], "relaxed_in": "r²SCAN", "starting_structure": "a calculated one from the Alexandria database"}, "ground_state": {"method": "r²SCAN", "program": "dft", "energy_above_hull_meV_per_atom": 4, "magnetic_order": "none"}, "notes_on_the_results": {"notes": ["The free electrons' plasma energy is 6.25 eV (6.5 along a, 6.6 along b and 5.7 along c). The plasmon is given for light polarised along b, where the crystal conducts best. That polarisation's ε₁ first rises through zero at 1.51 eV, but with an ε₂ of 22 that is too damped to count as a plasmon. The lowest zero that is sharp, or has little loss, is the plasmon at 13.24 eV.", "Up to 8 eV, the mean ε₂ of the transitions between bands has a local peak of 47 at 2.6 eV. For light polarised along b, the ε₂ of the transitions between bands is already over 1 at 0.3 eV, the lowest energy that is looked at, so no onset is given. A clear window, in which it stays under 1 just above the plasmon, is looked for only where the plasmon lies under 5 eV.", "At 633 nm, depending on the polarisation, it reflects 59% along a, 57% along b and 60% along c, a contrast of 3 points.", "Between 0.5 and 5 eV, a small sphere of it in water absorbs with its most prominent peak at 1.52 eV, where its cross-section for each volume is 5.9 μm² per μm³ and ε is 0.81 + 22i for the polarisation that absorbs most. By 5 eV that cross-section has risen further, to 31. The sphere's plasmon needs ε₁ near −3.5 and a small ε₂.", "From 2.54 eV to 2.69 eV, ε₁ is negative for one polarisation and positive for another, and that is the widest of several such stretches. But to count as hyperbolic it has to be larger in size than ε₂ in both, and no such range is 0.05 eV wide. Within that stretch it comes nearest at 2.60 eV, where ε is −0.51 + 46i along a, 3.8 + 45i along b and −3.7 + 47i along c."]}, "run_times": {"this_property": ["r²SCAN single point with independent-particle optics (8 atoms, 486 k-points, 142 bands, k·p interpolation between the k-points): 2.8 min on 4 vCPUs (AMD EPYC)."]}}